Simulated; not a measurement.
{"formula": "Rb2Zn2OS2", "space_group": "C2/m", "property": "Bader charges", "method": {"name": "r²SCAN, with Bader's analysis of the density", "program": "our DFT code", "known_error": "In our tests on over 100 crystals, our DFT code's and VASP's mean charges of an element differed by 0.01 e in the median, and by about 0.3 e at most, in perchlorates, where our DFT code's match a calculation with all the electrons."}, "notes": ["A Bader charge is not an oxidation state: in a salt it's usually smaller, and in an alloy it also counts how the atoms share the space.", "Our own script averages the atoms' charges, and gives any maximum of the density on a bond between two like atoms of a non-metal or metalloid to those atoms.", "The remaining notes are on the crystal's structure and ground state.", "The gap in r²SCAN is typically 20 to 30% too narrow, by our tests."], "values": {"mean_charges_e": {"Rb": 0.81, "Zn": 1.02, "O": -1.35, "S": -1.16}, "mean_basin_volumes_Å3": {"Rb": 25.9, "Zn": 12.6, "O": 16.1, "S": 30.5}}, "structure": {"cell": {"a": 12.034, "b": 3.921, "c": 7.642, "beta": 121.25}, "sites": [["Rb", "4i", 0.445, 0, 0.685], ["Zn", "4i", 0.1746, 0, 0.0655], ["O", "2a", 0, 0, 0], ["S", "4i", 0.2017, 0, 0.767]], "relaxed_in": "r²SCAN", "starting_structure": "a calculated one from the Alexandria database"}, "ground_state": {"method": "r²SCAN", "program": "our DFT code", "energy_above_hull_meV_per_atom": 27, "magnetic_order": "none"}, "run_times": {"this_property": ["Our DFT code, r²SCAN single point with Bader charges (7 atoms, 240 k-points): 18 s on 4 vCPUs (Intel Xeon)."]}}